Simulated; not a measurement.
{"formula": "Sc4AgGaAl2", "space_group": "R-3m", "property": "electric field gradients and quadrupole couplings", "method": {"name": "r²SCAN", "program": "dft", "known_error": "In our tests on 74 crystals, 83 quadrupole couplings of various elements lay typically 10% from the measured ones, and within 25% four times in five, though small ones can be far off."}, "notes": ["The gradients are for atoms at rest. Vzz is the tensor's principal value of largest size. A coupling is the size of eQVzz/h, for the isotope's tabulated quadrupole moment Q (Stone, IAEA, INDC(NDS)-0833, 2021). A site's number counts its element's sites in the structure's order."], "caution": "Some of these results are doubtful; see the notes after them.", "values": {"sites": {"Sc1": {"Vzz_1e21_V_per_m2": -0.64, "asymmetry": 0.0, "isotope": "45Sc", "quadrupole_coupling_size_MHz": 3.39, "highest_NQR_line_MHz": 0.727}, "Sc2": {"Vzz_1e21_V_per_m2": 0.67, "asymmetry": 0.0, "isotope": "45Sc", "quadrupole_coupling_size_MHz": 3.59, "highest_NQR_line_MHz": 0.769}, "Ag": {"Vzz_1e21_V_per_m2": 0.31, "asymmetry": 0.0}, "Ga": {"Vzz_1e21_V_per_m2": -0.55, "asymmetry": 0.0, "isotope": "69Ga", "quadrupole_coupling_size_MHz": 2.27, "highest_NQR_line_MHz": 1.14}, "Al": {"Vzz_1e21_V_per_m2": 0.22, "asymmetry": 0.0, "Vzz_axis": "along c (towards a neighbouring Sc)", "isotope": "27Al", "quadrupole_coupling_size_MHz": 0.796, "highest_NQR_line_MHz": 0.239}}}, "structure": {"cell": {"a": 4.789, "c": 23.502}, "sites": [["Sc", "6c", 0, 0, 0.1263], ["Sc", "6c", 0, 0, 0.3766], ["Ag", "3a", 0, 0, 0], ["Ga", "3b", 0, 0, 0.5], ["Al", "6c", 0, 0, 0.2527]], "relaxed_in": "r²SCAN", "starting_structure": "a calculated one from the Alexandria database"}, "ground_state": {"method": "r²SCAN", "program": "dft", "energy_above_hull_meV_per_atom": 45, "magnetic_order": "none"}, "notes_on_the_results": {"notes": ["By Löwdin's projections, Al's p orbital along the axis of Vzz holds 0.89 electrons, and the two across it 0.92 each on average. These counts move charge from anions to cations, so they compare only between sites with like neighbours, and to about 0.03 electron. In our tests an imbalance of under 0.2 electron followed the gradient poorly.", "At Sc1, Sc2, Ag and Ga, a coarser mesh of k-points may change the gradient by up to a quarter, or by 0.04 × 10²¹ V/m² where it is small."]}, "run_times": {"this_property": ["r²SCAN single point with electric field gradients, 2 runs (8 atoms): 8 s (1,323 k-points) and 13 s (2,916 k-points) on 16 vCPUs (AMD EPYC).", "r²SCAN single point (8 atoms, 784 k-points): 24 s on 4 vCPUs (AMD EPYC).", "Together these used 7.2 vCPU-minutes."]}}